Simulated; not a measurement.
{"step": "SiH4* + Br* → SiH3* + HBr*", "covered_by": "Br*, 8 in the cell, or 6.4 a nm²", "face": "tetragonal WSi₂(112)", "about": "Part of a network of reactions for the thermal atomic layer deposition of WSi2 on itself. The slab was cut from the crystal at rev-vdW-DF2's lattice (a = 3.226, c = 7.858 Å), and is 8.4 Å thick, with its lowest 57% of atoms held and Si outermost. In rev-vdW-DF2 it had the lowest surface energy of 19 endings of 9 low-index faces that aren't polar, each in its smallest cell, at chemical potentials midway between those of the film's equilibria with its two neighbouring solids. In rev-vdW-DF2's tests of this slab with Cl, CO and an adatom, a finer k-mesh than the energies' moved an energy of adsorption by up to 0.005 eV (0.3%), a wider cell (where the site was the same) by 0.04 eV (2.4%), and more held layers by 0.09 eV (5.5%), where the percentages are of those energies' mean size. Its outer atoms shift off their symmetric places, in patterns that lie within 0.02 eV a cell of one another. The film is taken to be this form of the crystal, though it may grow in another, or be amorphous.", "method": "Plane-wave PAW DFT in our DFT code. rev-vdW-DF2 made the structures and vibrations, from starts that learned potentials proposed, and r²SCAN+rVV10, optB88-vdW and RPBE are single points on those structures. optB88-vdW is close kin to rev-vdW-DF2, so their agreement shows little. RPBE has no dispersion, so it binds large fragments too weakly, to the slab and to each other. A star marks what is adsorbed. Energies are electronic, with no zero-point energy unless they say so. PET-MAD ran with D3 dispersion. The slab is W24Si60, with its lowest 48 atoms held, in a cell of 1.24 nm² by 27.5 Å, with a dipole correction. Its k-mesh is 2×2 shifted for structures and 3×3 for energies, which are extrapolated from a Gaussian smearing of 0.2 eV. Each energy had a search for lower electronic states. rev-vdW-DF2's also tested for a magnet, and the other methods have spin only where it found one. In a bond or a structure the slab's atoms are marked (s) and the layer's (l), and z is from the slab's highest atom under the layer alone. Atoms count as bonded within 1.22 times the sum of their covalent radii plus 0.1 Å, and hollows of different stacking aren't told apart. Wavenumbers are with the slab held still, so by the reduced mass the stretch of a bond to one of its atoms is too low, by up to about half where that atom is much the lighter. The layer is held still too, so the stretch of a heavy atom's bond to one of its light atoms can be several times too low. The layer's copies are spectators, and whatever the equation names is added to them. Every structure has that same count, which stay whole on the slab but are arranged anew, and its energy is taken against the layer alone, as its own search arranged it, which needn't be the lowest way. What is added can squeeze the spectators into the rest of a small cell, which can cost more than on a wide face at this coverage. Only a metal atom that is added, bare or in a complex, may bond to spectators, and not if one of its ligands is their like. Any other bond to one counts as another species, and so as another step. Whether such a layer would form, or last at a process's temperature, isn't tested here. Each reactant and product is at its lowest found, in a cell of its own with the whole layer. But SiH4* was sought by landing the free molecule, so a lower form may lie behind a barrier. A path may pass through such a form, and the values still count from the given one.", "the_layer_alone_in_rev-vdW-DF2": {"copies_by_their_bonds": {"Br to 1 Si": 6, "Br to 1 Si and 1 W": 2}, "it_rebuilds_the_face": "It moves atoms of the slab by up to about 0.9 Å."}, "search": "The learned potential PET-MAD began 18 scans and 40 guesses with the bonds half made, tried tops in 112 further arrangements of the spectators, and refined the lowest. DFT tried 3 of its lowest paths, and a lower one may exist. Moves between sites, of the spectators too, are taken to be faster than the step.", "known_errors": ["Against 15 barriers of small molecules on Ru, Rh, Ir and NiAl, derived from measurements (three are those of functionals that match molecular beams, one of them RPBE), the mean absolute error was 0.41 eV (46% of the mean size) in rev-vdW-DF2, 0.50 (55%) in r²SCAN+rVV10, 0.35 (39%) in optB88-vdW and 0.16 (18%) in RPBE. On average rev-vdW-DF2 put the 7 from the gas 0.56 eV (77%) too low, the 5 splittings on the surface 0.29 eV (31%) too low and the 3 recombinations 0.28 eV (22%) too high. In rev-vdW-DF2, 29 differences between them of over 0.2 eV (0.87 on average) were 58% off, and 86% had the right sign. So rev-vdW-DF2 missed our pass mark (0.2 eV and 25%, with differences under 50% off and 85% right in sign). RPBE met it. Trends between faces are barely tested. No measured case had a halogen, a precursor or a large ligand, or was on Mo or a silicide.", "That check is of clean faces. Among spectators only two values were checked, water's binding among O on Ru and CO's barrier to burning among O on Rh (with 0.44 of a layer, against the measured 0.5), and the mean absolute error was 0.18 eV (20% of the mean size) in rev-vdW-DF2, 0.33 (37%) in r²SCAN+rVV10, 0.18 (21%) in optB88-vdW and 0.27 (30%) in RPBE. These are too few for a pass.", "A lower arrangement may exist. A fragment that is no step's reactant has seldom had such a start.", "Of 161 random states and tops on covered faces, a search twice as long from another seed found one lower by over 0.1 eV for 29 (18%), by 1.12 eV at most, and only a higher one for 25. It found one for 1 of the 2 that had none.", "In 14 random cases with no spin in the narrower cells, VASP's r²SCAN+rVV10 gave the saddles' heights over their two ends within 0.008 eV of this program's on average (1.0% of their mean size), and 0.04 eV at worst."], "outcome": "The top is a saddle that was converged on DFT's forces, with a negative curvature along its mode. DFT relaxations from its two sides gave the structures before and after it. Those could stop at 0.05 eV/Å, so either may be a shelf and no true minimum.", "top_above_the_reactants_eV": {"covered": {"rev-vdW-DF2": 2.22, "r²SCAN+rVV10": 2.5, "optB88-vdW": 2.36, "RPBE": 2.73, "range": "0.51 eV, 21% of their mean size (0.28 eV without RPBE)"}, "clean": {"rev-vdW-DF2": 1.33, "r²SCAN+rVV10": 1.38, "optB88-vdW": 1.43, "RPBE": 1.54}}, "top_above_the_products_eV": {"covered": {"rev-vdW-DF2": 1.73, "r²SCAN+rVV10": 1.97, "optB88-vdW": 1.68, "RPBE": 2.32, "range": "0.64 eV, 33% of their mean size (0.29 eV without RPBE)"}, "clean": {"rev-vdW-DF2": 0.63, "r²SCAN+rVV10": 0.64, "optB88-vdW": 0.67, "RPBE": 0.84}}, "reaction_energy_eV": {"covered": {"rev-vdW-DF2": 0.49, "r²SCAN+rVV10": 0.53, "optB88-vdW": 0.68, "RPBE": 0.4, "range": "0.28 eV, 53% of their mean size (0.19 eV without RPBE)", "signs": "agree"}, "clean": {"rev-vdW-DF2": 0.7, "r²SCAN+rVV10": 0.74, "optB88-vdW": 0.76, "RPBE": 0.7}}, "rise_of_the_top_from_the_clean_face_eV": {"rev-vdW-DF2": 1.55, "r²SCAN+rVV10": 1.78, "optB88-vdW": 1.5, "RPBE": 2.5, "range": "1.00 eV, 55% of their mean size (0.28 eV without RPBE)", "signs": "agree"}, "rates": {"about": "By transition-state theory, at kT/h over the highest in free energy of the top and the two sides, with no tunnelling, diffusion or count of equivalent paths. Where two fragments meet, a constant is per site, and is to be multiplied by both coverages. The adsorbate's atoms vibrate harmonically on a rigid slab, with imaginary modes and those under 50 cm⁻¹ raised to that, which understates the entropy of what is loosely bound. They leave out the layer's own vibrations and the entropy of its arrangements.", "°C": [200, 300, 400], "forward": {"rev-vdW-DF2_zero_point_change_to_the_top_eV": -0.1, "rev-vdW-DF2_prefactor_over_the_top_at_300_°C_per_s": "6.1e+11", "log10_rate_constant_per_s": {"rev-vdW-DF2": [-10.8, -6.8, -4.0], "r²SCAN+rVV10": [-13.7, -9.3, -6.1], "optB88-vdW": [-12.3, -8.1, -5.1], "RPBE": [-16.2, -11.3, -7.8], "range": [5.4, 4.5, 3.8], "range_without_RPBE": [2.9, 2.5, 2.1]}}, "backward": {"rev-vdW-DF2_zero_point_change_to_the_top_eV": -0.07, "rev-vdW-DF2_prefactor_over_the_top_at_300_°C_per_s": "3.3e+12", "log10_rate_constant_per_s": {"rev-vdW-DF2": [-5.1, -2.0, 0.2], "r²SCAN+rVV10": [-7.7, -4.1, -1.6], "optB88-vdW": [-4.6, -1.6, 0.5], "RPBE": [-11.5, -7.2, -4.3], "range": [6.9, 5.6, 4.8], "range_without_RPBE": [3.1, 2.5, 2.1]}}}, "in_rev-vdW-DF2": {"apart": {"SiH4*": "it lies clear of the slab", "Br*": "Br to 1 Si", "HBr*": "it lies clear of the slab", "SiH3*": "Si to 3 Si and 1 W; H to 1 Si"}, "along_the_path": {"before": {"eV_against_the_top_on_the_structures_mesh": -0.53, "parting_Si1–H3_Å": 1.56, "forming_H3–Br6_Å": 3.19, "bonded": "H to 1 Si; Br to 1 Si"}, "top": {"eV_against_the_top_on_the_structures_mesh": 0.0, "parting_Si1–H3_Å": 1.82, "forming_H3–Br6_Å": 1.87, "bonded": "Si to 1 Si; Br to 1 Si"}, "after": {"eV_against_the_top_on_the_structures_mesh": -0.58, "parting_Si1–H3_Å": 2.86, "forming_H3–Br6_Å": 1.45, "bonded": "Si to 1 Si"}}, "at_the_top": {"bonds_to_the_slab_Å": {"Si1–Si(s)": [2.57], "Br6–Si(s)": [2.62]}, "own_bonds_Å": {"Si1–H2": 1.49, "Si1–H3": 1.82, "Si1–H4": 1.49, "Si1–H5": 1.49, "H3–Br6": 1.87}, "bader_charge_e": -0.27, "bader_charges_e": {"Si1": 2.17, "H2": -0.61, "H3": -0.17, "H4": -0.63, "H5": -0.62, "Br6": -0.39}, "work_function_eV": {"the_layer_alone": 5.37, "with_it": 5.13}, "wavenumbers_cm-1": "686i 64 88 99 108 157 222 265 454 473 699 809 873 896 1009 2149 2175 2184", "to_the_nearest_spectators_Å": ["H4–Br(l) 3.28", "Br6–Br(l) 3.48", "Si1–Br(l) 3.48"], "structure_Å": "Si1 0.00 0.00 2.39; H2 0.57 0.61 3.63; H3 0.59 1.53 1.59; H4 -1.49 0.11 2.36; H5 0.44 -1.42 2.29; Br6 1.02 3.28 2.08; Si(s) 0.52 0.53 -0.07; Si(s) 1.34 4.03 -0.40; Br(l) -4.28 -1.31 1.37; Br(l) 2.23 6.52 2.42; Br(l) 3.47 0.06 2.13"}}, "doubts": ["Some of these results are doubtful; see the notes after them."], "notes_on_the_results": {"doubts": ["SiH4*, with the layer, moves an atom of the slab by about 0.97 Å, so it doesn't simply lie on the face as that was cut.", "Br*, with the layer, moves an atom of the slab by about 1.52 Å, so it doesn't simply lie on the face as that was cut.", "HBr*, with the layer, moves an atom of the slab by about 0.95 Å, so it doesn't simply lie on the face as that was cut.", "SiH3*, with the layer, moves an atom of the slab by about 1.2 Å, so it doesn't simply lie on the face as that was cut.", "In rev-vdW-DF2 2 of 3 starts of SiH3* on the clean face didn't stay as they were. The lowest of those became SiH2* + H*, 0.44 eV below the given state, which may be short-lived.", "The top, with the layer, moves an atom of the slab by about 1.14 Å, so it doesn't simply lie on the face as that was cut."]}, "run_times": ["a search for a fragment's layers with the learned potential PET-MAD (100 atoms): 1,198 s on 16 vCPUs (AMD EPYC).", "anneals by molecular dynamics, and relaxations with a learned potential, and not DFT (92 atoms): 98 s on one shared H100.", "relaxations with a learned potential, and not DFT (92 atoms): 2 s on one shared H100.", "rev-vdW-DF2 relaxation of a slab in our DFT code, 5 runs (92 atoms): 66 to 124 s each on 16 vCPUs (AMD EPYC, Intel Xeon).", "rev-vdW-DF2 single point on a slab in our DFT code, with a search for lower electronic states, 4 runs (92 to 98 atoms): 29 to 335 s each on 16 vCPUs (AMD EPYC, Intel Xeon).", "a search for a fragment's poses with the learned potential PET-MAD (89 atoms): 140 s on 16 vCPUs (AMD EPYC).", "a search for a step's saddles with the learned potential PET-MAD, 2 runs (90 to 98 atoms): 2,335 to 2,583 s each on 16 vCPUs (AMD EPYC, Intel Xeon).", "a search for a fragment's poses among spectators with the learned potential PET-MAD (97 atoms): 468 s on 16 vCPUs (AMD EPYC).", "rev-vdW-DF2 search for a saddle and its ends in our DFT code, with the learned potential PET-MAD choosing the steps (98 atoms): 856 s on 16 vCPUs (AMD EPYC).", "r²SCAN+rVV10 single point on a slab in our DFT code, with a search for lower electronic states, 2 runs (92 to 98 atoms): 214 to 229 s each on 16 vCPUs (Intel Xeon).", "optB88-vdW single point on a slab in our DFT code, with a search for lower electronic states, 2 runs (92 to 98 atoms): 73 to 75 s each on 16 vCPUs (Intel Xeon).", "RPBE single point on a slab in our DFT code, with a search for lower electronic states, 2 runs (92 to 98 atoms): 48 to 56 s each on 16 vCPUs (Intel Xeon).", "rev-vdW-DF2 force constants of an adsorbate by finite differences in our DFT code (98 atoms): 476 s on 16 vCPUs (AMD EPYC)."]}